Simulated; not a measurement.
{"material": "amorphous Dy₀.₆Hf₀.₄O₁.₇ on SiGe₃", "family": "amorphous insulators on silicon, germanium and other cubic channels", "design": {"channel": "SiGe3", "host": "Dy", "guest": "Hf", "share": 0.4, "nitrogen": 0}, "what": "one periodic stack of amorphous Dy₀.₆Hf₀.₄O₁.₇ and SiGe₃(001), with two interfaces", "formula": "Dy26Hf17Ge64O89Si24", "method": "A stack is periodic, with two abrupt interfaces on SiGe₃(001), and has no native oxide, interlayer, hydrogen or fixed charge. The insulator has just enough extra anions to take the electrons of the faces' cut bonds. The channel is an unstrained, ordered cell of eight atoms, and not a random alloy. The insulator was melted and quenched between the faces by the learned potential PET-MAD, with every mass set to 25 u, under restraints that keep the channel whole, its back bonds free of anions, the anions apart and the film unpolarised. Then r²SCAN relaxed it for up to about eight steps at one k-point, with the channel's inner planes held, and lined up the two sides by the potentials at their atoms. The insulator's edges are medians over 6 cells of the glass alone, which PET-MAD quenched and r²SCAN relaxed. They are from PBE0 with 1/ε∞ of exact exchange, in one snapshot of PET-MAD's zero-point and 300 K vibrations. The channel's edges are HSE06's at r²SCAN's lattice, with the valence edge raised as spin–orbit coupling raises r²SCAN's. The code is our DFT code, but for the channel's lattice and spin–orbit shift and the glass's ε∞, which are VASP's.", "check_against_measurements": {"summary": "This method failed its check, against internal photoemission from one group on 12 channels and photoemission from seven groups on silicon. Between channels, a change in the insulator's conduction edge over the channel's valence edge was 0.68 eV off (root mean square), where 0.5 was allowed and predicting no change gives 0.70. A change of insulator was 0.69 eV off for electrons, against 0.64, and 0.87 for holes, against 0.92. Without silica, both were about twice as far off as predicting no change. Against internal photoemission, the conduction edges of insulators other than silica lay 0.5 eV too low on silicon, on average, and 0.5 eV too high on germanium. Barriers for holes were 0.7 eV too high on average, and Al₂O₃'s and HfO₂'s on silicon 0.9 to 2.3 eV too high. Nine of the alloy channels weren't compared, SiGe among them. The channel's gap, which the barrier for electrons subtracts, is unchecked, as are the density, the permittivity and the bonds.", "properties": {}}, "known_limit": "Where our DFT code holds a lanthanide's 4f shell in the core, it uses pslibrary's PAW files with an added f projector. That projector was set by agreement with VASP, so a repeat in VASP isn't wholly independent.", "caveats": ["The potential feels no long-range field, and it sets where the ions near the interface end up, and so the interface's dipole. Melting eight pairs again in r²SCAN moved their mean barriers by up to 0.7 eV, and the standard errors leave that out.", "A stack has a gap if r²SCAN gives it over 0.3 eV at its one k-point. The others are averaged in, and the mean is unsound if they are the majority.", "The learned potential treated Dy as Y. DFT has Dy with its 4f shell in the core, so the edges leave out any 4f levels.", "By our own rule, a cell is partly crystallised if its cations' strongest Bragg peak is over half a perfect crystal's. Glassy ones have 0.15 to 0.4 of it, and some lie between.", "The hybrid's gaps of these glasses can miss those of real films by about 2 eV either way. Silica's is 9.9 eV against a measured 8.9 (Afanas'ev and Stesmans, 2000)."], "this_stack": {"electron_barrier_ev": 2.779, "hole_barrier_ev": 2.465, "r2scan_gap_at_one_k_point_ev": 1.248}, "mean_of_all_stacks": {"electron_barrier_ev": 2.362, "hole_barrier_ev": 2.882, "percent_with_a_gap": 70.0}, "partly_crystallised": false, "strongest_bragg_peak_of_the_cations": 0.354, "mean_atom_of_the_channel_faces": {"bonds_to_insulator_anions": 2.0, "bonds_to_insulator_cations": 0.0, "bonds_along_the_face": 0.0, "share_with_under_four_bonds": 0.0}, "largest_force_left_ev_angstrom": 0.89, "quench_ps": 13.8, "structure_from_learned_potential": {"lattice_angstrom": [[11.229, 0.0, 0.0], [0.0, 11.229, 0.0], [0.0, 0.0, 30.807]], "sites_fractional": [["Ge", 0.9739, 0.9842, 0.4566], ["Ge", 0.2586, 0.2769, 0.4553], ["Ge", 0.9863, 0.4892, 0.4626], ["Ge", 0.2625, 0.7641, 0.4431], ["Ge", 0.4759, 0.9979, 0.4463], ["Ge", 0.7806, 0.2582, 0.4615], ["Ge", 0.4848, 0.4836, 0.4548], ["Ge", 0.7438, 0.7918, 0.4585], ["Ge", 0.3567, 0.1343, 0.4059], ["Ge", 0.378, 0.6166, 0.4041], ["Ge", 0.8724, 0.1245, 0.409], ["Ge", 0.8578, 0.6263, 0.4185], ["Si", 0.1236, 0.3918, 0.4111], ["Si", 0.1143, 0.8815, 0.4087], ["Si", 0.636, 0.3739, 0.4153], ["Si", 0.6249, 0.8902, 0.4046], ["Si", 0.2421, 0.9983, 0.3638], ["Si", 0.2472, 0.4986, 0.3629], ["Si", 0.7519, 0.005, 0.3624], ["Si", 0.748, 0.4992, 0.3678], ["Ge", 0.0049, 0.2543, 0.3666], ["Ge", 0.9927, 0.7448, 0.3679], ["Ge", 0.5056, 0.2539, 0.3669], ["Ge", 0.5052, 0.7522, 0.3634], ["Ge", 0.1264, 0.1236, 0.3189], ["Ge", 0.3736, 0.3764, 0.3189], ["Ge", 0.1264, 0.6236, 0.3189], ["Ge", 0.3736, 0.8764, 0.3189], ["Ge", 0.6264, 0.1236, 0.3189], ["Ge", 0.8736, 0.3764, 0.3189], ["Ge", 0.6264, 0.6236, 0.3189], ["Ge", 0.8736, 0.8764, 0.3189], ["Ge", 0.0014, 0.9986, 0.2724], ["Ge", 0.2486, 0.2514, 0.2724], ["Ge", 0.0014, 0.4986, 0.2724], ["Ge", 0.2486, 0.7514, 0.2724], ["Ge", 0.5014, 0.9986, 0.2724], ["Ge", 0.7486, 0.2514, 0.2724], ["Ge", 0.5014, 0.4986, 0.2724], ["Ge", 0.7486, 0.7514, 0.2724], ["Ge", 0.3736, 0.1236, 0.2268], ["Ge", 0.3736, 0.6236, 0.2268], ["Ge", 0.8736, 0.1236, 0.2268], ["Ge", 0.8736, 0.6236, 0.2268], ["Si", 0.1264, 0.3764, 0.2268], ["Si", 0.1264, 0.8764, 0.2268], ["Si", 0.6264, 0.3764, 0.2268], ["Si", 0.6264, 0.8764, 0.2268], ["Si", 0.2486, 0.9986, 0.1822], ["Si", 0.2486, 0.4986, 0.1822], ["Si", 0.7486, 0.9986, 0.1822], ["Si", 0.7486, 0.4986, 0.1822], ["Ge", 0.0014, 0.2514, 0.1822], ["Ge", 0.0014, 0.7514, 0.1822], ["Ge", 0.5014, 0.2514, 0.1822], ["Ge", 0.5014, 0.7514, 0.1822], ["Ge", 0.1264, 0.1236, 0.1367], ["Ge", 0.3736, 0.3764, 0.1367], ["Ge", 0.1264, 0.6236, 0.1367], ["Ge", 0.3736, 0.8764, 0.1367], ["Ge", 0.6264, 0.1236, 0.1367], ["Ge", 0.8736, 0.3764, 0.1367], ["Ge", 0.6264, 0.6236, 0.1367], ["Ge", 0.8736, 0.8764, 0.1367], ["Ge", 0.0065, 0.9928, 0.0863], ["Ge", 0.2486, 0.2525, 0.0887], ["Ge", 0.0011, 0.4966, 0.0881], ["Ge", 0.2485, 0.7564, 0.0889], ["Ge", 0.505, 0.9927, 0.0866], ["Ge", 0.7644, 0.2404, 0.0921], ["Ge", 0.5079, 0.4916, 0.0924], ["Ge", 0.7515, 0.7548, 0.0876], ["Ge", 0.3777, 0.1267, 0.0438], ["Ge", 0.3786, 0.6197, 0.0509], ["Ge", 0.8808, 0.1203, 0.0405], ["Ge", 0.8805, 0.6297, 0.0427], ["Si", 0.1258, 0.3737, 0.0408], ["Si", 0.1366, 0.8784, 0.0366], ["Si", 0.6514, 0.3759, 0.052], ["Si", 0.6351, 0.8743, 0.0364], ["Si", 0.2468, 0.0269, 0.9942], ["Si", 0.2453, 0.5162, 0.0055], ["Si", 0.7387, 0.0277, 0.993], ["Si", 0.7473, 0.5062, 0.0031], ["Ge", 0.0252, 0.227, 0.99], ["Ge", 0.0287, 0.7246, 0.9921], ["Ge", 0.5357, 0.2469, 0.0087], ["Ge", 0.5244, 0.7026, 0.0006], ["O", 0.15, 0.1264, 0.9778], ["O", 0.5347, 0.3553, 0.8721], ["O", 0.1032, 0.8328, 0.8136], ["O", 0.8256, 0.9757, 0.8501], ["O", 0.4119, 0.3743, 0.6986], ["O", 0.8504, 0.6525, 0.6183], ["O", 0.8851, 0.1412, 0.6944], ["Dy", 0.799, 0.8307, 0.6511], ["Dy", 0.7286, 0.2978, 0.836], ["O", 0.1962, 0.4375, 0.7377], ["Dy", 0.8542, 0.5742, 0.902], ["O", 0.4134, 0.9133, 0.7681], ["Dy", 0.277, 0.4262, 0.628], ["O", 0.6015, 0.1685, 0.7965], ["O", 0.4985, 0.6519, 0.7621], ["O", 0.0184, 0.0447, 0.5066], ["Dy", 0.0525, 0.0869, 0.6685], ["O", 0.0358, 0.5353, 0.5146], ["O", 0.5175, 0.3216, 0.9579], ["Hf", 0.1613, 0.5353, 0.794], ["Hf", 0.7997, 0.3006, 0.6872], ["Dy", 0.0548, 0.4976, 0.6918], ["Hf", 0.1829, 0.6115, 0.5492], ["Hf", 0.7136, 0.296, 0.5668], ["O", 0.224, 0.6814, 0.7563], ["O", 0.6542, 0.4392, 0.7944], ["O", 0.8737, 0.4181, 0.8607], ["Hf", 0.8907, 0.0772, 0.8941], ["O", 0.3768, 0.8726, 0.4614], ["O", 0.1477, 0.8989, 0.7117], ["O", 0.3905, 0.3592, 0.472], ["O", 0.6315, 0.75, 0.6271], ["O", 0.2872, 0.4654, 0.557], ["O", 0.4946, 0.8751, 0.5727], ["Dy", 0.5486, 0.3209, 0.7519], ["Hf", 0.9108, 0.5037, 0.5931], ["Dy", 0.734, 0.0617, 0.7473], ["Hf", 0.0677, 0.8058, 0.8775], ["Dy", 0.4922, 0.0193, 0.8221], ["O", 0.7257, 0.6823, 0.7093], ["O", 0.6476, 0.561, 0.8939], ["O", 0.6914, 0.4361, 0.7081], ["O", 0.8943, 0.8642, 0.7615], ["O", 0.644, 0.8083, 0.5022], ["O", 0.4526, 0.7494, 0.85], ["Dy", 0.3383, 0.9375, 0.7037], ["Dy", 0.3654, 0.5753, 0.7194], ["O", 0.0638, 0.4985, 0.9104], ["Dy", 0.3052, 0.7945, 0.8092], ["O", 0.2141, 0.2986, 0.8791], ["O", 0.9766, 0.7315, 0.9386], ["O", 0.0106, 0.6911, 0.6934], ["O", 0.1528, 0.6159, 0.9839], ["Dy", 0.2222, 0.0906, 0.8908], ["Hf", 0.2221, 0.5816, 0.9124], ["Dy", 0.4485, 0.7656, 0.518], ["O", 0.6762, 0.9239, 0.6994], ["O", 0.4806, 0.5646, 0.6349], ["O", 0.2185, 0.7596, 0.9137], ["O", 0.9074, 0.7318, 0.859], ["O", 0.3038, 0.9472, 0.8557], ["O", 0.5737, 0.3457, 0.5287], ["O", 0.1672, 0.3044, 0.6656], ["O", 0.3153, 0.9951, 0.9495], ["Hf", 0.5152, 0.489, 0.9264], ["O", 0.7057, 0.2773, 0.6317], ["Dy", 0.5611, 0.164, 0.911], ["O", 0.929, 0.3806, 0.7345], ["O", 0.3639, 0.6752, 0.5719], ["O", 0.8306, 0.2092, 0.7818], ["Hf", 0.3649, 0.336, 0.8445], ["O", 0.9149, 0.3464, 0.4738], ["Dy", 0.0369, 0.2199, 0.5394], ["O", 0.2253, 0.2228, 0.5079], ["Hf", 0.6009, 0.7886, 0.7383], ["Hf", 0.2697, 0.2679, 0.7219], ["Dy", 0.4366, 0.2189, 0.5359], ["O", 0.8194, 0.4658, 0.9615], ["O", 0.3997, 0.1648, 0.8663], ["O", 0.508, 0.5794, 0.4993], ["O", 0.9897, 0.184, 0.8476], ["O", 0.1763, 0.6279, 0.8496], ["O", 0.3616, 0.1298, 0.6894], ["Hf", 0.9977, 0.2567, 0.7777], ["Hf", 0.0327, 0.3424, 0.8795], ["O", 0.8169, 0.002, 0.9508], ["Hf", 0.8071, 0.8295, 0.8156], ["O", 0.9942, 0.9113, 0.6419], ["O", 0.0804, 0.3824, 0.8144], ["O", 0.7056, 0.4767, 0.5825], ["O", 0.8936, 0.4295, 0.6513], ["Dy", 0.7938, 0.5459, 0.7582], ["O", 0.1167, 0.1731, 0.7406], ["O", 0.1059, 0.7624, 0.5737], ["O", 0.627, 0.123, 0.9832], ["O", 0.3633, 0.2611, 0.7815], ["O", 0.4614, 0.7751, 0.693], ["O", 0.3069, 0.8614, 0.6391], ["O", 0.5122, 0.0578, 0.4972], ["O", 0.318, 0.4786, 0.9624], ["O", 0.0525, 0.975, 0.8965], ["Dy", 0.1367, 0.7661, 0.646], ["O", 0.2343, 0.59, 0.6658], ["O", 0.8938, 0.3351, 0.565], ["O", 0.7441, 0.1849, 0.8922], ["O", 0.8039, 0.9288, 0.5858], ["O", 0.3783, 0.5123, 0.8854], ["O", 0.6425, 0.201, 0.7075], ["O", 0.0011, 0.6022, 0.7709], ["Dy", 0.5216, 0.2027, 0.6479], ["O", 0.3518, 0.4886, 0.8025], ["Hf", 0.4539, 0.7579, 0.6245], ["Dy", 0.4895, 0.4963, 0.5661], ["Dy", 0.6477, 0.9739, 0.5501], ["O", 0.0876, 0.5219, 0.602], ["O", 0.545, 0.9816, 0.8907], ["Dy", 0.413, 0.8486, 0.9081], ["Hf", 0.0517, 0.7803, 0.7498], ["O", 0.8688, 0.8781, 0.4784], ["O", 0.6185, 0.5693, 0.9878], ["O", 0.7111, 0.6828, 0.8005], ["O", 0.4646, 0.6866, 0.9476], ["O", 0.5829, 0.1428, 0.5795], ["O", 0.6538, 0.911, 0.7877], ["O", 0.9869, 0.2335, 0.9334], ["Dy", 0.6786, 0.5683, 0.6496], ["Dy", 0.9898, 0.9301, 0.5711], ["O", 0.7626, 0.1859, 0.5119], ["Dy", 0.5393, 0.5874, 0.8277], ["O", 0.2467, 0.6976, 0.4945], ["O", 0.4242, 0.3124, 0.601], ["O", 0.0514, 0.1113, 0.5946]]}, "structure_after_r2scan": {"lattice_angstrom": [[11.229, 0.0, 0.0], [0.0, 11.229, 0.0], [0.0, 0.0, 30.807]], "sites_fractional": [["Ge", 0.9678, 0.9807, 0.457], ["Ge", 0.2507, 0.2773, 0.4554], ["Ge", 0.9804, 0.4908, 0.4621], ["Ge", 0.2552, 0.7623, 0.4441], ["Ge", 0.4694, 0.9965, 0.4472], ["Ge", 0.7773, 0.2599, 0.46], ["Ge", 0.4769, 0.4809, 0.4559], ["Ge", 0.7361, 0.7929, 0.4589], ["Ge", 0.3522, 0.1339, 0.4068], ["Ge", 0.3735, 0.6166, 0.4053], ["Ge", 0.869, 0.1226, 0.4091], ["Ge", 0.8515, 0.6267, 0.4189], ["Si", 0.1194, 0.3933, 0.4111], ["Si", 0.1105, 0.8803, 0.4093], ["Si", 0.6304, 0.3757, 0.416], ["Si", 0.6201, 0.8912, 0.4053], ["Si", 0.2403, 0.9971, 0.3638], ["Si", 0.2461, 0.498, 0.3627], ["Si", 0.7492, 0.003, 0.3622], ["Si", 0.7453, 0.4981, 0.3675], ["Ge", 0.003, 0.2531, 0.3664], ["Ge", 0.9901, 0.7438, 0.3677], ["Ge", 0.5027, 0.2525, 0.3671], ["Ge", 0.5029, 0.7508, 0.3638], ["Ge", 0.1264, 0.1236, 0.3189], ["Ge", 0.3736, 0.3764, 0.3189], ["Ge", 0.1264, 0.6236, 0.3189], ["Ge", 0.3736, 0.8764, 0.3189], ["Ge", 0.6264, 0.1236, 0.3189], ["Ge", 0.8736, 0.3764, 0.3189], ["Ge", 0.6264, 0.6236, 0.3189], ["Ge", 0.8736, 0.8764, 0.3189], ["Ge", 0.0014, 0.9986, 0.2724], ["Ge", 0.2486, 0.2514, 0.2724], ["Ge", 0.0014, 0.4986, 0.2724], ["Ge", 0.2486, 0.7514, 0.2724], ["Ge", 0.5014, 0.9986, 0.2724], ["Ge", 0.7486, 0.2514, 0.2724], ["Ge", 0.5014, 0.4986, 0.2724], ["Ge", 0.7486, 0.7514, 0.2724], ["Ge", 0.3736, 0.1236, 0.2268], ["Ge", 0.3736, 0.6236, 0.2268], ["Ge", 0.8736, 0.1236, 0.2268], ["Ge", 0.8736, 0.6236, 0.2268], ["Si", 0.1264, 0.3764, 0.2268], ["Si", 0.1264, 0.8764, 0.2268], ["Si", 0.6264, 0.3764, 0.2268], ["Si", 0.6264, 0.8764, 0.2268], ["Si", 0.2486, 0.9986, 0.1822], ["Si", 0.2486, 0.4986, 0.1822], ["Si", 0.7486, 0.9986, 0.1822], ["Si", 0.7486, 0.4986, 0.1822], ["Ge", 0.0014, 0.2514, 0.1822], ["Ge", 0.0014, 0.7514, 0.1822], ["Ge", 0.5014, 0.2514, 0.1822], ["Ge", 0.5014, 0.7514, 0.1822], ["Ge", 0.1264, 0.1236, 0.1367], ["Ge", 0.3736, 0.3764, 0.1367], ["Ge", 0.1264, 0.6236, 0.1367], ["Ge", 0.3736, 0.8764, 0.1367], ["Ge", 0.6264, 0.1236, 0.1367], ["Ge", 0.8736, 0.3764, 0.1367], ["Ge", 0.6264, 0.6236, 0.1367], ["Ge", 0.8736, 0.8764, 0.1367], ["Ge", 0.0049, 0.9939, 0.087], ["Ge", 0.2488, 0.2514, 0.0887], ["Ge", 0.0009, 0.4967, 0.0885], ["Ge", 0.2465, 0.7565, 0.0892], ["Ge", 0.504, 0.9922, 0.0878], ["Ge", 0.7607, 0.2434, 0.0934], ["Ge", 0.504, 0.4942, 0.093], ["Ge", 0.7522, 0.7528, 0.0889], ["Ge", 0.3732, 0.1199, 0.0436], ["Ge", 0.374, 0.6188, 0.0506], ["Ge", 0.8769, 0.1241, 0.0431], ["Ge", 0.8746, 0.6244, 0.043], ["Si", 0.1272, 0.377, 0.041], ["Si", 0.1311, 0.877, 0.0362], ["Si", 0.6419, 0.3737, 0.0531], ["Si", 0.633, 0.8714, 0.0391], ["Si", 0.2368, 0.0276, 0.9934], ["Si", 0.2423, 0.5206, 0.0031], ["Si", 0.7363, 0.0247, 0.998], ["Si", 0.7336, 0.5044, 0.0045], ["Ge", 0.0179, 0.2342, 0.9942], ["Ge", 0.0212, 0.7214, 0.9928], ["Ge", 0.5316, 0.2387, 0.0103], ["Ge", 0.5185, 0.7069, 0.0022], ["O", 0.1408, 0.132, 0.9841], ["O", 0.5443, 0.338, 0.8753], ["O", 0.0925, 0.8083, 0.8179], ["O", 0.8656, 0.9407, 0.8608], ["O", 0.3927, 0.3703, 0.6969], ["O", 0.8314, 0.6628, 0.6165], ["O", 0.8809, 0.169, 0.7011], ["Dy", 0.7831, 0.8353, 0.6544], ["Dy", 0.7236, 0.2948, 0.8368], ["O", 0.1696, 0.4138, 0.736], ["Dy", 0.8468, 0.5623, 0.904], ["O", 0.4165, 0.9042, 0.7667], ["Dy", 0.2631, 0.4194, 0.6301], ["O", 0.5943, 0.1792, 0.7957], ["O", 0.4653, 0.6686, 0.7671], ["O", 0.0078, 0.0424, 0.5072], ["Dy", 0.0386, 0.1114, 0.664], ["O", 0.0242, 0.5397, 0.5148], ["O", 0.5113, 0.309, 0.9593], ["Hf", 0.133, 0.5138, 0.7892], ["Hf", 0.7748, 0.3145, 0.685], ["Dy", 0.0374, 0.5006, 0.6861], ["Hf", 0.1695, 0.6157, 0.5515], ["Hf", 0.7014, 0.2991, 0.5656], ["O", 0.2084, 0.6575, 0.7567], ["O", 0.6569, 0.4412, 0.7939], ["O", 0.8665, 0.4033, 0.8653], ["Hf", 0.8976, 0.0709, 0.9016], ["O", 0.3703, 0.8709, 0.4621], ["O", 0.1472, 0.8723, 0.7173], ["O", 0.3816, 0.3581, 0.4735], ["O", 0.6141, 0.7623, 0.6274], ["O", 0.2665, 0.4656, 0.5602], ["O", 0.4749, 0.8738, 0.5718], ["Dy", 0.53, 0.3333, 0.7541], ["Hf", 0.892, 0.5141, 0.5905], ["Dy", 0.719, 0.0738, 0.7494], ["Hf", 0.0302, 0.8105, 0.8807], ["Dy", 0.4725, 0.0288, 0.8195], ["O", 0.7028, 0.6903, 0.7083], ["O", 0.6429, 0.5555, 0.8938], ["O", 0.6661, 0.447, 0.7059], ["O", 0.8837, 0.8532, 0.7658], ["O", 0.6369, 0.805, 0.5033], ["O", 0.4302, 0.7327, 0.8541], ["Dy", 0.3263, 0.933, 0.7044], ["Dy", 0.36, 0.579, 0.7173], ["O", 0.0584, 0.4944, 0.9091], ["Dy", 0.2961, 0.778, 0.8086], ["O", 0.2126, 0.3104, 0.8761], ["O", 0.9585, 0.726, 0.9404], ["O", 0.9881, 0.6877, 0.6951], ["O", 0.1469, 0.6187, 0.9839], ["Dy", 0.2064, 0.089, 0.8856], ["Hf", 0.2189, 0.5691, 0.9056], ["Dy", 0.4387, 0.7608, 0.5175], ["O", 0.6615, 0.9309, 0.7035], ["O", 0.4652, 0.5677, 0.6358], ["O", 0.1931, 0.7435, 0.9029], ["O", 0.8831, 0.7095, 0.8579], ["O", 0.2962, 0.9482, 0.8497], ["O", 0.5591, 0.3427, 0.5287], ["O", 0.148, 0.2911, 0.6613], ["O", 0.3007, 0.9998, 0.9475], ["Hf", 0.5183, 0.4716, 0.9256], ["O", 0.6934, 0.2721, 0.6298], ["Dy", 0.5611, 0.1527, 0.9111], ["O", 0.9016, 0.3924, 0.7309], ["O", 0.3497, 0.6735, 0.5717], ["O", 0.8425, 0.1887, 0.7907], ["Hf", 0.3675, 0.3302, 0.8449], ["O", 0.914, 0.3447, 0.473], ["Dy", 0.0179, 0.2242, 0.5353], ["O", 0.211, 0.2239, 0.5073], ["Hf", 0.5807, 0.7974, 0.7435], ["Hf", 0.2627, 0.2538, 0.7228], ["Dy", 0.4249, 0.213, 0.536], ["O", 0.8014, 0.4558, 0.9633], ["O", 0.3942, 0.1627, 0.8682], ["O", 0.4965, 0.5747, 0.5011], ["O", 0.0208, 0.1574, 0.8635], ["O", 0.2042, 0.576, 0.8417], ["O", 0.353, 0.1236, 0.6873], ["Hf", 0.9792, 0.2557, 0.762], ["Hf", 0.0285, 0.3338, 0.8781], ["O", 0.8162, 0.996, 0.9566], ["Hf", 0.7902, 0.8284, 0.8184], ["O", 0.986, 0.9224, 0.6448], ["O", 0.0509, 0.3571, 0.8102], ["O", 0.6868, 0.4781, 0.5825], ["O", 0.8692, 0.4413, 0.649], ["Dy", 0.7778, 0.5567, 0.7551], ["O", 0.1104, 0.1567, 0.7349], ["O", 0.0913, 0.765, 0.5765], ["O", 0.6241, 0.1161, 0.985], ["O", 0.3498, 0.2328, 0.7802], ["O", 0.4455, 0.7687, 0.6933], ["O", 0.2912, 0.8613, 0.6397], ["O", 0.5057, 0.0543, 0.4984], ["O", 0.3164, 0.4844, 0.96], ["O", 0.0567, 0.9659, 0.9099], ["Dy", 0.119, 0.7704, 0.6493], ["O", 0.2177, 0.5873, 0.6669], ["O", 0.8793, 0.3446, 0.5637], ["O", 0.7447, 0.1635, 0.8895], ["O", 0.7906, 0.9348, 0.5895], ["O", 0.3888, 0.4963, 0.8833], ["O", 0.6297, 0.2113, 0.7082], ["O", 0.9815, 0.5926, 0.7727], ["Dy", 0.5075, 0.2029, 0.6482], ["O", 0.3891, 0.455, 0.7954], ["Hf", 0.4362, 0.7586, 0.6244], ["Dy", 0.47, 0.4916, 0.5672], ["Dy", 0.6317, 0.9675, 0.5531], ["O", 0.0662, 0.5281, 0.605], ["O", 0.5359, 0.9756, 0.8859], ["Dy", 0.3977, 0.8538, 0.9056], ["Hf", 0.0393, 0.7685, 0.7538], ["O", 0.8637, 0.8736, 0.4789], ["O", 0.6077, 0.5711, 0.988], ["O", 0.6844, 0.6932, 0.7961], ["O", 0.4549, 0.7131, 0.951], ["O", 0.5669, 0.139, 0.5799], ["O", 0.6483, 0.9263, 0.7928], ["O", 0.9756, 0.2424, 0.9391], ["Dy", 0.6627, 0.5791, 0.6481], ["Dy", 0.975, 0.9338, 0.5731], ["O", 0.7588, 0.1919, 0.5112], ["Dy", 0.529, 0.5822, 0.8275], ["O", 0.2362, 0.6995, 0.496], ["O", 0.4122, 0.3131, 0.6008], ["O", 0.0271, 0.1196, 0.5919]]}, "definitions": "The barrier for holes is the channel's valence edge less the insulator's, and that for electrons is the insulator's conduction edge less the channel's. By our own rule, the glass's valence edge passes over one filled level for every 20 anions, which in oxides usually puts it 0.2 to 0.7 eV under the highest, and with nitrogen can put it further. Its conduction edge passes over up to as many empty levels that are spread over fewer than ten atoms.", "run_times": ["r²SCAN and HSE06 on the channel's crystal in our DFT code (8 atoms): 227 s on 16 vCPUs (AMD EPYC).", "melt, quench and vibrations of the glass with PET-MAD, 6 runs (100 atoms): 856 to 1,541 s each on 4 vCPUs (AMD EPYC, Intel Xeon).", "r²SCAN relaxation of the glass in our DFT code, 6 runs (100 atoms): 119 to 404 s each on 16 vCPUs (AMD EPYC, Intel Xeon).", "levels of the glass in our DFT code, once with HSE06 and twice with dielectric-dependent PBE0, 6 runs (100 atoms): 365 to 754 s each on 16 vCPUs (AMD EPYC).", "melt and quench of the insulator on the channel with PET-MAD, 10 runs (220 atoms): 492 to 1,207 s each on 16 vCPUs (AMD EPYC, Intel Xeon).", "r²SCAN relaxation of the stack in our DFT code, 10 runs (220 atoms): 220 to 451 s each on 16 vCPUs (AMD EPYC)."]}